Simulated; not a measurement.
{"material": "Ti₃Cu₄ on Ga₂AsSb(001)", "family": "metallic compounds on III–V and II–VI semiconductors", "design": {"semiconductor": "Ga2AsSb", "face": "(001)", "contact": "Ti3Cu4"}, "name": "Ti₃Cu₄ on Ga₂AsSb(001)", "semiconductor": "Ga2AsSb", "semiconductor_face": "(001)", "contact": "Ti3Cu4", "contact_structure": "relaxed from COD 1525233", "contact_space_group": "I4/mmm", "spin": "none, so any magnetic order is left out", "terminating_element": null, "segregated_element": null, "method": "Periodic cells of alternating semiconductor and contact, each with two interfaces and its own orientation of the contact, which takes the strain. The learned potential PET-MAD chose each cell's endings and arrangement. Our DFT code then relaxed all but the semiconductor's middle in r²SCAN (PAW, 480 eV). A barrier joins r²SCAN's Fermi level to the bulk's HSE06 band edges through the electrostatic potential in that middle, with spin–orbit coupling in the valence edge. It and the interface energy are means of the cell's two interfaces. The interface energy is against the bulk semiconductor and the strained contact, whose strain energy is the learned potential's, at the chemical potentials given, which are in the middle of any range that is left free, and against the pure element for any added atoms. That with no reservoir has each cell at the potentials that favour it least, of those that the two crystals allow with the difference between the two mixed elements held as given. A relaxation has settled once its forces are under 0.12 eV/Å and the next step promises under 0.03 eV, or once they are under 0.35 eV/Å and two steps have gained under 0.03 eV.", "check_against_measurements": {"summary": "This method failed its comparison with measurements on such contacts. Against 47 published barriers of cleanly laid contacts on III–V crystals, nearly all pure metals and two on an antimony-covered face, it was 0.30 eV off (root mean square), and 0.19 eV too low on average. The difference between two contacts on one crystal was 0.22 eV off, which is worse than the 0.17 eV of predicting none, though the difference between two semiconductors under one metal did beat that. These compounds, the ordered alloys and interface energies are unchecked. So these values are this method's, and aren't known to be a real contact's.", "properties": {}}, "notes": ["arsenic's chemical potential is against its layers as r²SCAN relaxed them, which lie much further apart than in grey arsenic", "every interface is clean and at 0 K; the search lets the outer 3 to 4 Å of each crystal mix, which for a reactive metal can take up most or all of the contact, as that may be only 11 Å thick", "the search is short and can miss the lowest arrangement, and the barriers have no image lowering or band bending", "the k-mesh is shifted to leave out the zone's centre, so states at a band's very edge aren't sampled; a negative barrier means that the Fermi level lies in the band, and its size is rough", "VASP supplied the band edges' small steps from the k-mesh to the true extrema, and the spin–orbit shift", "the two mixed elements' chemical potentials differ as the energies of formation of GaAs and GaSb do, or as nearly as the contact allows", "Ga₂AsSb is an ordered crystal, which stands for the alloy with equal parts", "a parent compound's calculated gap is 0.2 to 0.4 eV too narrow, so this crystal's is probably narrower than the real alloy's"], "caution": "Some of these results are doubtful; see the notes after them.", "electron_barrier_eV": -0.02, "hole_barrier_eV": 0.44, "hse06_band_gap_eV": 0.41, "interface_energy_J_per_m2": 0.02, "interface_energy_with_no_reservoir_J_per_m2": 0.43, "values_are": "means over the cells", "cells_without_a_result": 0, "barrier_standard_error_eV": 0.14, "barrier_standard_error_is": "from the 0.14 eV by which such a contact's cells usually scatter", "chemical_potentials_against_the_elements_eV": {"Ga": -0.2, "As": -0.63, "Sb": -0.2, "Ti": -0.16, "Cu": -0.12}, "cells": [{"contact_face": "(001)", "contact_strains_percent": [-0.2, -0.2], "area_angstrom2": 87.2, "formula": "As26Cu36Ga40Sb20Ti47", "electron_barrier_eV": -0.02, "hole_barrier_eV": 0.44, "interface_energy_J_per_m2": 0.02, "rough_electron_barriers_at_the_semiconductors_upper_and_lower_faces_from_the_field_in_its_middle_eV": [-0.08, 0.03], "depth_of_the_deepest_atom_whose_bonding_differs_from_the_bulks_angstrom": 4.4, "k_mesh": [4, 4, 1], "largest_force_eV_per_angstrom": 0.059, "relaxation_settled": true, "thickest_mixed_layer_angstrom": 1.7, "contact_atoms": 83, "contact_atoms_over_3.6_angstrom_from_the_semiconductors": 53, "structure_from_the_learned_potential": {"lattice_angstrom": [[4.176, 8.351, 0.0], [-8.351, 4.176, 0.0], [1.926, 3.931, 38.434]], "species": ["Cu", "Cu", "Cu", "Cu", "Cu", "Cu", "Cu", "Cu", "Cu", "Ti", "Ti", "Ti", "Ti", "Ti", "Ti", "Ti", "Ti", "Ti", "Ti", "Ti", "Ti", "Ti", "Ti", "Ti", "Ti", "Ti", "Ti", "As", "As", "As", "As", "As", "As", "Ga", "Ga", "Ga", "Ga", "Ga", "Sb", "Sb", "Sb", "Sb", "Sb", "Ga", "Ga", "Ga", "Ga", "Ga", "As", "As", "As", "As", "As", "Ga", "Ga", "Ga", "Ga", "Ga", "Sb", "Sb", "Sb", "Sb", "Sb", "Ga", "Ga", "Ga", "Ga", "Ga", "As", "As", "As", "As", "As", "Ga", "Ga", "Ga", "Ga", "Ga", "Sb", "Sb", "Sb", "Sb", "Sb", "Ga", "Ga", "Ga", "Ga", "Ga", "As", "As", "As", "As", "As", "Ga", "Ga", "Ga", "Ga", "Ga", "Sb", "Sb", "Sb", "Sb", "Sb", "Ga", "Ga", "Ga", "Ti", "Ga", "Ga", "Ti", "As", "As", "As", "As", "As", "Ti", "Ti", "Ti", "Ti", "Ti", "Ti", "Ti", "Ti", "Ti", "Ti", "Ti", "Ti", "Ti", "Ti", "Ti", "Ti", "Ti", "Ti", "Cu", "Cu", "Cu", "Cu", "Cu", "Cu", "Cu", "Cu", "Cu", "Cu", "Cu", "Cu", "Cu", "Cu", "Cu", "Cu", "Cu", "Cu", "Ti", "Ti", "Ti", "Ti", "Ti", "Ti", "Ti", "Ti", "Ti", "Cu", "Cu", "Cu", "Cu", "Cu", "Cu", "Cu", "Cu", "Cu"], "cartesian_positions_angstrom": [[-7.804, 4.818, -18.004], [-2.225, 2.17, -17.98], [-5.054, 10.362, -17.97], [0.405, 7.619, -17.951], [-4.992, 3.576, -17.95], [-2.195, 8.918, -17.932], [-6.382, 7.713, -17.884], [-0.853, 4.845, -17.871], [-3.675, 6.221, -17.84], [2.581, 8.338, -16.738], [-2.926, 11.1, -16.672], [-0.132, 9.77, -16.622], [-0.145, 2.745, -16.579], [-4.314, 8.341, -16.431], [-5.775, 5.537, -16.417], [1.222, 5.587, -16.407], [-2.949, 4.15, -16.358], [-1.554, 6.903, -16.362], [-7.966, 4.74, -14.897], [-2.185, 1.947, -14.851], [-4.969, 10.6, -14.856], [-2.143, 9.179, -14.828], [-5.147, 3.356, -14.769], [0.644, 7.817, -14.745], [-6.485, 7.597, -14.726], [-0.823, 4.732, -14.645], [-3.71, 6.214, -14.588], [-4.292, 8.486, -13.748], [-1.484, 7.069, -13.658], [1.29, 5.58, -13.638], [-5.967, 5.441, -13.555], [-2.97, 3.937, -13.472], [2.688, 8.494, -13.055], [-2.916, 11.008, -12.876], [-0.148, 2.517, -12.85], [-0.136, 9.976, -12.827], [-2.322, 5.862, -11.631], [2.099, 6.594, -11.48], [-4.619, 6.223, -10.413], [-3.914, 10.448, -10.336], [-3.585, 2.058, -10.19], [-0.602, 2.144, -10.176], [-0.135, 6.265, -10.15], [-4.095, 8.23, -8.777], [-4.137, 4.27, -8.726], [-4.18, 12.504, -8.707], [0.028, 8.379, -8.596], [-0.026, 4.175, -8.582], [-6.252, 4.186, -7.348], [2.132, 4.162, -7.342], [2.12, 8.303, -7.253], [-2.113, 4.216, -7.237], [-2.083, 8.386, -7.294], [-2.099, 10.478, -5.919], [-6.257, 6.261, -5.931], [2.093, 6.216, -5.899], [-2.09, 2.084, -5.9], [-2.088, 6.305, -5.89], [-4.176, 2.088, -4.326], [-4.176, 6.264, -4.326], [-4.176, 10.439, -4.326], [0.0, 2.088, -4.326], [0.0, 6.264, -4.326], [-4.176, 4.176, -2.748], [-4.176, 8.351, -2.748], [0.0, 0.0, -2.748], [0.0, 4.176, -2.748], [0.0, 8.351, -2.748], [-6.264, 4.176, -1.374], [2.088, 4.176, -1.374], [2.088, 8.351, -1.374], [-2.088, 4.176, -1.374], [-2.088, 8.351, -1.374], [-2.088, 10.439, 0.0], [-6.264, 6.264, 0.0], [2.088, 6.264, 0.0], [-2.088, 2.088, 0.0], [-2.088, 6.264, 0.0], [-4.176, 2.088, 1.579], [-4.176, 6.264, 1.579], [-4.176, 10.439, 1.579], [0.0, 2.088, 1.579], [0.0, 6.264, 1.579], [-4.176, 4.176, 3.158], [-4.176, 8.351, 3.158], [0.0, 0.0, 3.158], [0.0, 4.176, 3.158], [0.0, 8.351, 3.158], [-6.264, 4.176, 4.531], [2.088, 4.176, 4.531], [2.088, 8.351, 4.531], [-2.088, 4.176, 4.531], [-2.088, 8.351, 4.531], [-2.195, 10.426, 5.9], [-6.206, 6.238, 5.952], [2.093, 6.24, 5.898], [-1.991, 2.065, 5.837], [-2.05, 6.33, 5.954], [-0.029, 1.717, 7.535], [-4.14, 2.214, 7.382], [-4.232, 10.825, 7.596], [0.075, 6.399, 7.555], [-4.168, 6.715, 7.576], [-3.184, 4.422, 8.559], [0.832, 8.549, 9.038], [-0.681, 4.074, 8.576], [-2.064, 10.246, 9.176], [-4.3, 9.142, 9.95], [-0.963, 1.169, 10.135], [-5.188, 6.436, 10.218], [-6.436, 4.053, 10.336], [-2.736, 5.396, 10.934], [-1.046, 8.4, 10.782], [0.478, 3.642, 10.822], [1.996, 6.645, 10.902], [-0.333, 6.015, 11.728], [1.223, 8.934, 11.901], [-3.206, 7.643, 11.968], [-1.841, 3.173, 12.008], [-5.828, 8.66, 12.076], [-4.273, 11.56, 12.059], [-4.636, 4.458, 12.228], [-7.283, 5.75, 12.143], [-1.743, 10.395, 12.16], [-0.973, 8.124, 13.588], [-2.403, 5.369, 13.665], [0.312, 3.905, 13.626], [1.784, 6.694, 13.615], [-5.188, 6.653, 13.803], [-3.789, 2.458, 13.881], [-1.033, 1.138, 13.849], [-3.831, 9.521, 13.886], [-6.593, 3.9, 14.068], [-0.286, 6.038, 15.093], [-3.052, 7.447, 15.164], [-5.985, 8.729, 15.155], [-1.744, 3.327, 15.186], [1.078, 8.652, 15.196], [-4.367, 4.586, 15.249], [-7.305, 6.097, 15.243], [-1.717, 10.073, 15.262], [-4.591, 11.611, 15.268], [0.302, 3.968, 16.458], [-5.144, 6.665, 16.466], [-2.346, 5.408, 16.455], [-1.068, 1.213, 16.473], [-6.559, 3.917, 16.559], [-3.798, 2.426, 16.491], [1.77, 6.613, 16.462], [-3.88, 9.512, 16.489], [-0.99, 8.047, 16.449], [-1.772, 3.247, 17.854], [-7.29, 6.014, 17.855], [-4.449, 4.572, 17.857], [1.082, 8.742, 17.862], [-4.506, 11.62, 17.876], [-1.742, 10.15, 17.875], [-0.305, 6.032, 17.841], [-5.905, 8.744, 17.837], [-3.097, 7.444, 17.848], [0.308, 3.919, 19.175], [-5.146, 6.629, 19.196], [-2.398, 5.376, 19.218], [-1.058, 1.167, 19.255], [-6.538, 3.887, 19.247], [-3.867, 2.414, 19.248], [1.826, 6.687, 19.231], [-3.841, 9.559, 19.248], [-0.989, 8.144, 19.255]]}, "structure_relaxed_in_r2scan": {"lattice_angstrom": [[4.176, 8.351, 0.0], [-8.351, 4.176, 0.0], [1.924, 3.957, 38.406]], "species": ["Cu", "Cu", "Cu", "Cu", "Cu", "Cu", "Cu", "Cu", "Cu", "Ti", "Ti", "Ti", "Ti", "Ti", "Ti", "Ti", "Ti", "Ti", "Ti", "Ti", "Ti", "Ti", "Ti", "Ti", "Ti", "Ti", "Ti", "As", "As", "As", "As", "As", "As", "Ga", "Ga", "Ga", "Ga", "Ga", "Sb", "Sb", "Sb", "Sb", "Sb", "Ga", "Ga", "Ga", "Ga", "Ga", "As", "As", "As", "As", "As", "Ga", "Ga", "Ga", "Ga", "Ga", "Sb", "Sb", "Sb", "Sb", "Sb", "Ga", "Ga", "Ga", "Ga", "Ga", "As", "As", "As", "As", "As", "Ga", "Ga", "Ga", "Ga", "Ga", "Sb", "Sb", "Sb", "Sb", "Sb", "Ga", "Ga", "Ga", "Ga", "Ga", "As", "As", "As", "As", "As", "Ga", "Ga", "Ga", "Ga", "Ga", "Sb", "Sb", "Sb", "Sb", "Sb", "Ga", "Ga", "Ga", "Ti", "Ga", "Ga", "Ti", "As", "As", "As", "As", "As", "Ti", "Ti", "Ti", "Ti", "Ti", "Ti", "Ti", "Ti", "Ti", "Ti", "Ti", "Ti", "Ti", "Ti", "Ti", "Ti", "Ti", "Ti", "Cu", "Cu", "Cu", "Cu", "Cu", "Cu", "Cu", "Cu", "Cu", "Cu", "Cu", "Cu", "Cu", "Cu", "Cu", "Cu", "Cu", "Cu", "Ti", "Ti", "Ti", "Ti", "Ti", "Ti", "Ti", "Ti", "Ti", "Cu", "Cu", "Cu", "Cu", "Cu", "Cu", "Cu", "Cu", "Cu"], "cartesian_positions_angstrom": [[-7.782, 4.857, -17.947], [-2.245, 2.108, -17.935], [-5.062, 10.362, -17.913], [0.503, 7.597, -17.9], [-5.0, 3.5, -17.918], [-2.244, 8.95, -17.897], [-6.396, 7.65, -17.846], [-0.86, 4.864, -17.846], [-3.628, 6.238, -17.823], [2.621, 8.332, -16.583], [-2.933, 11.099, -16.614], [-0.139, 9.733, -16.563], [-0.158, 2.738, -16.536], [-4.325, 8.323, -16.394], [-5.741, 5.52, -16.383], [1.238, 5.571, -16.373], [-2.945, 4.146, -16.382], [-1.536, 6.924, -16.353], [-7.891, 4.724, -14.847], [-2.212, 1.988, -14.813], [-4.937, 10.541, -14.78], [-2.179, 9.168, -14.779], [-5.114, 3.35, -14.767], [0.622, 7.795, -14.696], [-6.47, 7.577, -14.688], [-0.842, 4.746, -14.653], [-3.674, 6.205, -14.627], [-4.287, 8.42, -13.629], [-1.487, 7.06, -13.606], [1.269, 5.56, -13.616], [-5.919, 5.412, -13.428], [-2.945, 3.95, -13.333], [2.722, 8.511, -13.112], [-2.791, 11.067, -12.831], [-0.135, 2.548, -12.849], [-0.136, 9.98, -12.82], [-2.386, 5.891, -11.603], [2.073, 6.624, -11.514], [-4.68, 6.273, -10.378], [-3.911, 10.456, -10.404], [-3.594, 2.07, -10.216], [-0.648, 2.128, -10.208], [-0.154, 6.268, -10.137], [-4.081, 8.26, -8.77], [-4.145, 4.292, -8.732], [-4.193, 12.489, -8.735], [0.017, 8.396, -8.594], [-0.028, 4.158, -8.593], [-6.261, 4.183, -7.348], [2.137, 4.165, -7.339], [2.118, 8.291, -7.257], [-2.116, 4.216, -7.239], [-2.083, 8.408, -7.271], [-2.1, 10.489, -5.911], [-6.254, 6.26, -5.937], [2.09, 6.211, -5.903], [-2.089, 2.079, -5.912], [-2.087, 6.308, -5.894], [-4.176, 2.088, -4.326], [-4.176, 6.264, -4.326], [-4.176, 10.439, -4.326], [0.0, 2.088, -4.326], [0.0, 6.264, -4.326], [-4.176, 4.176, -2.748], [-4.176, 8.351, -2.748], [0.0, 0.0, -2.748], [0.0, 4.176, -2.748], [0.0, 8.351, -2.748], [-6.264, 4.176, -1.374], [2.088, 4.176, -1.374], [2.088, 8.351, -1.374], [-2.088, 4.176, -1.374], [-2.088, 8.351, -1.374], [-2.088, 10.439, 0.0], [-6.264, 6.264, 0.0], [2.088, 6.264, 0.0], [-2.088, 2.088, 0.0], [-2.088, 6.264, 0.0], [-4.176, 2.088, 1.579], [-4.176, 6.264, 1.579], [-4.176, 10.439, 1.579], [0.0, 2.088, 1.579], [0.0, 6.264, 1.579], [-4.176, 4.176, 3.158], [-4.176, 8.351, 3.158], [0.0, 0.0, 3.158], [0.0, 4.176, 3.158], [0.0, 8.351, 3.158], [-6.264, 4.176, 4.531], [2.088, 4.176, 4.531], [2.088, 8.351, 4.531], [-2.088, 4.176, 4.531], [-2.088, 8.351, 4.531], [-2.213, 10.434, 5.885], [-6.268, 6.228, 5.961], [2.114, 6.247, 5.89], [-2.024, 2.058, 5.864], [-2.027, 6.335, 5.957], [-0.063, 1.696, 7.564], [-4.195, 2.27, 7.401], [-4.21, 10.77, 7.591], [0.105, 6.424, 7.534], [-4.191, 6.567, 7.563], [-3.053, 4.361, 8.601], [0.753, 8.62, 9.022], [-0.555, 4.106, 8.578], [-2.089, 10.222, 9.251], [-4.249, 8.695, 9.526], [-1.054, 1.075, 10.142], [-5.186, 6.383, 10.281], [-6.468, 4.037, 10.392], [-2.697, 5.402, 10.914], [-1.061, 8.404, 10.76], [0.55, 3.698, 10.783], [1.984, 6.767, 10.873], [-0.315, 6.055, 11.754], [1.151, 8.991, 11.966], [-3.199, 7.658, 11.954], [-1.79, 3.169, 11.995], [-5.701, 8.79, 11.969], [-4.298, 11.568, 12.09], [-4.602, 4.464, 12.227], [-7.33, 5.799, 12.13], [-1.712, 10.384, 12.21], [-0.984, 8.124, 13.65], [-2.39, 5.356, 13.671], [0.366, 3.946, 13.617], [1.769, 6.736, 13.627], [-5.204, 6.714, 13.718], [-3.751, 2.525, 13.898], [-1.033, 1.141, 13.848], [-3.788, 9.516, 13.892], [-6.61, 3.924, 13.999], [-0.305, 6.02, 15.125], [-3.082, 7.391, 15.168], [-5.935, 8.805, 15.147], [-1.653, 3.31, 15.196], [1.053, 8.729, 15.215], [-4.431, 4.668, 15.224], [-7.303, 6.109, 15.214], [-1.663, 10.135, 15.271], [-4.582, 11.571, 15.269], [0.381, 3.978, 16.452], [-5.186, 6.734, 16.45], [-2.374, 5.346, 16.449], [-1.044, 1.177, 16.485], [-6.583, 3.932, 16.535], [-3.753, 2.533, 16.502], [1.737, 6.673, 16.451], [-3.802, 9.49, 16.5], [-1.021, 8.064, 16.446], [-1.707, 3.242, 17.867], [-7.294, 6.024, 17.858], [-4.48, 4.618, 17.856], [1.064, 8.786, 17.866], [-4.509, 11.595, 17.893], [-1.698, 10.181, 17.899], [-0.321, 6.03, 17.836], [-5.881, 8.805, 17.832], [-3.096, 7.417, 17.848], [0.374, 3.94, 19.226], [-5.188, 6.686, 19.205], [-2.416, 5.326, 19.229], [-1.047, 1.13, 19.275], [-6.575, 3.908, 19.265], [-3.807, 2.508, 19.273], [1.778, 6.733, 19.24], [-3.782, 9.535, 19.27], [-1.001, 8.133, 19.273]]}}], "notes_on_the_results": {"notes": ["in cell 1 the two interfaces together are rich in the semiconductor's anions, as the search could choose among a face's endings and add atoms; a real contact with fewer to draw on could have another barrier", "at electron barriers under 0.19 eV the Fermi level is inside r²SCAN's own conduction band, whose electrons may hold the barrier up", "in its cell the two crystals have mixed, so the interface isn't abrupt: the barrier there is that of the mixed layer found, and not of the contact's own crystal and face, and the interface energy includes the heat of that reaction, as far as this thin cell and short search let it go", "the search could add or remove atoms at the chemical potentials given, as if from a reservoir, and the interface energy includes what that gained; had the two crystals been their only source, with pure elements left over or the alloy's proportions shifted, the same cells would give 0.43 J/m², or less if those elements reacted in turn", "along (001) this ordered alloy is a stack of pure planes, and the search tried only three of each face's four endings, so which parent compound's layer meets the contact, and a surplus of up to a plane, may come from that limit or from only a slight preference"]}, "run_times": ["structure search with the learned potential PET-MAD, 3 runs (143 to 170 atoms): 793 to 1,746 s each on 16 vCPUs (AMD EPYC).", "r²SCAN relaxation in our DFT code (169 atoms): 335 s on 16 vCPUs (AMD EPYC).", "r²SCAN single point in our DFT code (169 atoms): 570 s on 60 vCPUs (AMD EPYC)."]}